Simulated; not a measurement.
{"formula": "InAl3As4", "space_group": "P-43m", "property": "a dopant's or impurity's charge states, levels and formation energy", "of": {"defect": "V on In's site"}, "series": ["Guests on In's site in InAl3As4 (P-43m)", "V on In's site in different crystals"], "results": {"r²SCAN": {"method": {"name": "r²SCAN supercell at one k-point, searched from several starting structures in PBEsol, corrected for its size, and set against HSE06's band edges", "program": "VASP 6.6.1 for the supercells and the alignment of the band edges, and our DFT code for the host's permittivities, gap in HSE06 and competing phases, with our own scripts for the search, the relaxations and the size correction", "known_error": "As it's run here, against 45 measured levels of 3d metals on a site (19 in Si or Ge), this method was 0.21 eV off on average, or 17% of the gap (101% at worst), and mostly too high, where guessing mid-gap is 24% off. Any that it didn't find in the gap (8) count as at its edge. That missed our pass mark, since it often mistook the change from one guest to another. As it's run here, 30 levels of 3d metals were 0.19 eV from measured ones on average, or 22% of their mean depth, and mostly too high. Any that it didn't find in the gap (1) count as at its edge. The tests of the method as it's run here weren't blind: the calculation, and our rules for which values count, were refined after results on those cases had been seen, though nothing was fitted to them. With earlier builds and no larger supercell, a blind test passed our mark on 28 levels of Ti to Cu, nearly all in tetrahedral semiconductors, whose depths were 0.18 eV from measured ones on average (21% of the mean depth), though both in gaps of over 3.5 eV were 0.8 eV too high. Formation energies were checked only for 8 interstitial 3d metals in Si, and were 0.43 eV (16%) from measured ones on average, and mostly too low.", "formation_energies": "They are VASP's, all lowered by 0.04 eV, which is our DFT code's difference from it on single points at a charge of 0, each with its own elements. That is because VASP's PAW files here are lighter."}, "values": {"host_band_gap_in_HSE06_eV": 2.15, "stable_charges": [1, 0, -1], "transition_levels": [{"charges": "+1/0", "above_valence_band_eV": 0.02, "below_conduction_band_eV": 2.13}, {"charges": "0/-1", "above_valence_band_eV": 1.7, "below_conduction_band_eV": 0.45}], "formation_energy_with_fermi_level_at_valence_band_top_eV": {"+2": 1.55, "+1": 1.23, "0": 1.25, "-1": 2.95, "-2": 5.58}, "formation_energy_with_fermi_level_in_mid_gap_eV": 1.25, "growth_for_these_energies": {"favours_the_defect": "most", "chemical_potentials_from_elements_at_0_K_eV": {"V": -1.33, "In": -0.78}, "in_equilibrium_with": ["the phases into which the crystal would decompose, in its place", "solid InAs from the Materials Project", "solid VAs from the Materials Project"]}, "unpaired_electrons": {"+1": 1, "0": 2, "-1": 3}, "capture_of_a_carrier": {"charge_before": -1, "captures": "hole", "zero_phonon_line_eV": 1.7, "relaxation_energy_eV": 0.16, "mean_phonon_energy_meV": 28, "huang_rhys_factor": 5.5, "classical_barrier_to_nonradiative_capture_eV": 3.78, "emission_peak_if_radiative_eV": 1.54, "emission_width_at_300_K_eV": 0.22}}, "bader_charges": {"method": "Bader's partition of r²SCAN's density in our DFT code, on VASP's structures and spins, in units of e. They are usually much smaller than formal charges.", "by_the_cell's_charge": {"+1": {"guest": 1.29, "atom_that_it_replaces": 0.83, "nearest_neighbours": [{"element": "As", "count": 4, "mean_charge": -1.73, "in_the_perfect_crystal": -1.78}]}, "0": {"guest": 1.25, "atom_that_it_replaces": 0.83, "nearest_neighbours": [{"element": "As", "count": 4, "mean_charge": -1.86, "in_the_perfect_crystal": -1.78}]}, "−1": {"guest": 1.12, "atom_that_it_replaces": 0.83, "nearest_neighbours": [{"element": "As", "count": 4, "mean_charge": -1.97, "in_the_perfect_crystal": -1.78}]}}}, "second_code": {"method": "Our DFT code repeated the stable states in r²SCAN as single points on VASP's structures and spins, with its own PAW files and its own energies of the elements. It then searched each for a lower electronic state, with the spin free and the atoms held. The structures, the band edges, any change in a larger supercell and any hydrogen-like estimate are taken from the first calculation, so those aren't checked.", "levels_above_valence_band": {"(+1/0)": {"VASP_eV": 0.02, "dft_eV": 0.02, "difference_as_percent_of_the_gap": 0.0}, "(0/−1)": {"VASP_eV": 1.7, "dft_eV": 1.7, "difference_as_percent_of_the_gap": -0.1}}, "formation_energy_from_the_elements_in_mid_gap": {"VASP_eV": 0.74, "dft_eV": 0.7, "difference_as_percent": -5.0}, "search_by_charge": {"+1": "It found no state more than 0.05 eV lower.", "0": "It found no state more than 0.05 eV lower.", "−1": "It found no state more than 0.05 eV lower."}}}, "HSE06": {"method": {"name": "HSE06 supercell at one k-point, with the atoms relaxed from where r²SCAN left them after a search in PBEsol, and corrected for its size", "program": "Our DFT code, after the semilocal runs in VASP 6.6.1, with our own scripts for the search, the relaxations and the size correction", "known_error": "As it's run here, against 45 measured levels of 3d metals on a site (19 in Si or Ge), this method was 0.18 eV off on average, or 16% of the gap (101% at worst), where guessing mid-gap is 24% off. Any that it didn't find in the gap (7) count as at its edge. That missed our pass mark, since it often mistook the change from one guest to another. As it's run here, 30 levels of 3d metals were 0.18 eV from measured ones on average, or 21% of their mean depth. Any that it didn't find in the gap (5) count as at its edge. The tests of the method as it's run here weren't blind: the calculation, and our rules for which values count, were refined after results on those cases had been seen, though nothing was fitted to them."}, "values": {"host_band_gap_eV": 2.15, "stable_charges": [0, -1], "transition_levels": [{"charges": "0/-1", "above_valence_band_eV": 1.51, "below_conduction_band_eV": 0.64}], "capture_of_a_carrier": {"charge_before": -1, "captures": "hole", "zero_phonon_line_eV": 1.51, "relaxation_energy_eV": 0.19, "mean_phonon_energy_meV": 31, "huang_rhys_factor": 6.0, "classical_barrier_to_nonradiative_capture_eV": 2.37, "emission_peak_if_radiative_eV": 1.32, "emission_width_at_300_K_eV": 0.24}}}, "DD-RSH-CAM": {"method": {"name": "DD-RSH-CAM supercell at one k-point, with the atoms relaxed from where r²SCAN left them after a search in PBEsol, and corrected for its size", "program": "Our DFT code, after the semilocal runs in VASP 6.6.1, with our own scripts for the search, the relaxations and the size correction", "known_error": "As it's run here, against 42 measured levels of 3d metals on a site (19 in Si or Ge), this method was 0.23 eV off on average, or 19% of the gap (89% at worst), where guessing mid-gap is 24% off. Any that it didn't find in the gap (7) count as at its edge. That missed our pass mark, since it often mistook the change from one guest to another. It gave no value for 3 more. As it's run here, 27 levels of 3d metals were 0.44 eV from measured ones on average, or 51% of their mean depth. We count that as a miss. Any that it didn't find in the gap (7) count as at its edge. It gave no value for 3 more, which may be the harder ones. The tests of the method as it's run here weren't blind: the calculation, and our rules for which values count, were refined after results on those cases had been seen, though nothing was fitted to them."}, "values": {"host_band_gap_eV": 2.26, "stable_charges": [0, -1], "transition_levels": [{"charges": "0/-1", "above_valence_band_eV": 1.37, "below_conduction_band_eV": 0.89}], "capture_of_a_carrier": {"charge_before": -1, "captures": "hole", "zero_phonon_line_eV": 1.37, "relaxation_energy_eV": 0.22, "mean_phonon_energy_meV": 30, "huang_rhys_factor": 7.5, "classical_barrier_to_nonradiative_capture_eV": 1.48, "emission_peak_if_radiative_eV": 1.15, "emission_width_at_300_K_eV": 0.27}}}}, "agreement": "The functionals r²SCAN, HSE06 and DD-RSH-CAM agree that this defect can turn negative (an acceptor level), but not on whether it can also turn positive (a donor level): in r²SCAN it is stable at a charge of +1, 0 and −1; in HSE06 and DD-RSH-CAM at 0 and −1. A level counts here however deep it is, and needn't dope the crystal. The one level that can be compared is (0/−1): r²SCAN, HSE06 and DD-RSH-CAM put it 79%, 70% and 61% of the way up their gaps, and differ by 18% of the gap. These results aren't independent: the hybrids start from r²SCAN's structures and spins, or from each other's, and try no other charge, and r²SCAN takes HSE06's band edges.", "formation_energy_from_the_elements_in_mid_gap": {"about": "The guest comes from its element at 0 K, and any atom that it replaces returns to its own, so no compound limits their chemical potentials. The Fermi level is in the middle of HSE06's gap, and each method has its own lowest charge there. The elements have r²SCAN's structures and magnetic orders in each method, but for weak moments and moves worth under 0.05 eV, and any change that r²SCAN found in a larger supercell is added in each. Unless it's noted otherwise, the r²SCAN and rev-vdW-DF2 values are VASP's, shifted by our DFT code's difference from it on single points in r²SCAN. The HSE06 value comes from the same code and supercells as its levels, with no dispersion forces. The rev-vdW-DF2 value comes from single points in VASP on r²SCAN's structures and spins, at each charge within 0.5 eV of the lowest in r²SCAN. HSE06's and rev-vdW-DF2's formation energies haven't been checked against measurements. HSE06's value rests on elemental V, and a hybrid is poorly suited to a metal with partly filled d bands.", "r²SCAN": {"program": "VASP, shifted towards our DFT code", "charge": 0, "energy_eV": 0.7}, "HSE06": {"program": "our DFT code", "charge": 0, "energy_eV": 0.09, "by_charge_with_fermi_level_at_valence_band_top_eV": {"0": 0.09, "−1": 1.59}}, "rev-vdW-DF2": {"program": "VASP, shifted towards our DFT code", "charge": 0, "energy_eV": 1.07}, "agreement": {"on_the_sign": "too near zero to tell", "spread_eV": 0.98, "spread_as_percent_of_the_mean_size": 158}}, "explaining_quantities": {"about": "These are for the first supercell, and the charges that came out stable, except those whose energy is only an estimate. Each functional relaxes from the last one's structure, and stops once it's predicted to gain under 8 meV more (16 in r²SCAN, after its first step), so distances may be a few hundredths of an Å off its own minimum, or still the last one's. One k-point can split bonds that should be equal, by as much as 6% for a soft centre in a narrow gap, and so a splitting of that size doesn't show a real distortion. A guest's move off its site may be false too. Orbitals are Kohn–Sham ones at the supercell's one k-point, which misses the band edges, and count from that functional's own valence-band top with no correction for the cell's charge, so they aren't transition levels. The nearest atoms needn't all be bonded.", "host_band_edges_on_r²SCAN's_structure_with_the_mean_potentials_aligned": {"r²SCAN": {"valence_band_top_eV": 0.0, "conduction_band_bottom_eV": 1.87}, "HSE06": {"valence_band_top_eV": -0.21, "conduction_band_bottom_eV": 1.94}}, "host_static_permittivity_in_r²SCAN_principal_values": [11.2, 11.2, 11.2], "r²SCAN": {"moments_and_shares": "within VASP's atomic spheres", "nearest_atoms_of_the_replaced_atom_Å": {"As": [2.61, 2.61, 2.61, 2.61]}, "by_charge": {"+1": {"nearest_atoms_Å": {"As": [2.45, 2.45, 2.45, 2.45]}, "guest_off_its_site_Å": 0.02, "largest_move_of_a_host_atom_Å": 0.18, "the_cell's_moment_μB": 1, "moment_on_the_guest_μB": 1.29, "highest_filled_orbital": {"eV": -0.35, "percent_on_the_guest": 56}, "lowest_empty_orbital": {"eV": 0.12, "percent_on_the_guest": 82}}, "0": {"nearest_atoms_Å": {"As": [2.49, 2.49, 2.49, 2.49]}, "guest_off_its_site_Å": 0.01, "largest_move_of_a_host_atom_Å": 0.12, "the_cell's_moment_μB": 2, "moment_on_the_guest_μB": 1.97, "highest_filled_orbital": {"eV": -0.13, "percent_on_the_guest": 76}, "lowest_empty_orbital": {"eV": 1.46, "percent_on_the_guest": 75}}, "-1": {"nearest_atoms_Å": {"As": [2.51, 2.51, 2.53, 2.53]}, "guest_off_its_site_Å": 0.12, "largest_move_of_a_host_atom_Å": 0.15, "the_cell's_moment_μB": 3, "moment_on_the_guest_μB": 2.43, "highest_filled_orbital": {"eV": 1.32, "percent_on_the_guest": 77}, "lowest_empty_orbital": {"eV": 2.1, "percent_on_the_guest": 66}}}}, "HSE06": {"moments_and_shares": "Hirshfeld's and Voronoi's, in our DFT code", "nearest_atoms_of_the_replaced_atom_Å": {"As": [2.6, 2.6, 2.6, 2.6]}, "by_charge": {"0": {"nearest_atoms_Å": {"As": [2.49, 2.49, 2.49, 2.49]}, "guest_off_its_site_Å": 0.01, "largest_move_of_a_host_atom_Å": 0.12, "the_cell's_moment_μB": 2, "moment_on_the_guest_μB": 2.05, "highest_filled_orbital": {"eV": -0.47, "percent_on_the_guest": 3}, "lowest_empty_orbital": {"eV": 1.95, "percent_on_the_guest": 51}}, "-1": {"nearest_atoms_Å": {"As": [2.53, 2.53, 2.54, 2.54]}, "guest_off_its_site_Å": 0.12, "largest_move_of_a_host_atom_Å": 0.13, "the_cell's_moment_μB": 3, "moment_on_the_guest_μB": 2.64, "highest_filled_orbital": {"eV": 0.85, "percent_on_the_guest": 50}, "lowest_empty_orbital": {"eV": 2.54, "percent_on_the_guest": 13}}}}, "DD-RSH-CAM": {"moments_and_shares": "Hirshfeld's and Voronoi's, in our DFT code", "nearest_atoms_of_the_replaced_atom_Å": {"As": [2.61, 2.61, 2.61, 2.61]}, "by_charge": {"0": {"nearest_atoms_Å": {"As": [2.5, 2.5, 2.5, 2.51]}, "guest_off_its_site_Å": 0.01, "largest_move_of_a_host_atom_Å": 0.11, "the_cell's_moment_μB": 2, "moment_on_the_guest_μB": 2.08, "highest_filled_orbital": {"eV": -0.49, "percent_on_the_guest": 1}, "lowest_empty_orbital": {"eV": 2.21, "percent_on_the_guest": 45}}, "-1": {"nearest_atoms_Å": {"As": [2.55, 2.55, 2.57, 2.57]}, "guest_off_its_site_Å": 0.13, "largest_move_of_a_host_atom_Å": 0.12, "the_cell's_moment_μB": 3, "moment_on_the_guest_μB": 2.72, "highest_filled_orbital": {"eV": 0.41, "percent_on_the_guest": 35}, "lowest_empty_orbital": {"eV": 2.67, "percent_on_the_guest": 5}}}}}, "structure": {"host": {"relaxed_in": "r²SCAN", "relaxed_by": "our DFT code", "cell": {"a": 5.781}, "sites": [["In", "1a", 0, 0, 0], ["Al", "3c", 0, 0.5, 0.5], ["As", "4e", 0.2605, 0.2605, 0.2605]], "starting_structure": "an ordered model of a disordered alloy, made by putting other elements into a structure from the Materials Project or the Crystallography Open Database and relaxing it with the learned potential PET-OMat"}, "defect_in_r²SCAN": {"supercell_vectors_Å": [[-5.781, -5.781, 5.781], [-5.781, 5.781, 5.781], [-5.781, 0.0, -11.561]], "the_16_nearest_atoms_from_the_guest_by_charge_Å": {"+1": [["As", 1.41, 1.44, 1.39], ["As", -1.4, 1.44, -1.4], ["As", -1.4, -1.45, 1.39], ["As", 1.4, -1.44, -1.4], ["Al", 2.88, -0.03, 2.86], ["Al", -2.87, 0.02, 2.88], ["Al", -2.87, -0.03, -2.87], ["Al", 0.04, -2.88, 2.87], ["Al", -0.03, 2.88, 2.88], ["Al", 2.88, 0.02, -2.89], ["Al", -0.04, -2.88, -2.89], ["Al", -2.88, -2.89, -0.04], ["Al", -2.89, 2.88, 0.03], ["Al", 0.03, 2.87, -2.9], ["Al", 2.89, -2.88, 0.03], ["Al", 2.9, 2.88, -0.04]], "0": [["As", 1.44, 1.44, 1.43], ["As", -1.44, 1.44, -1.44], ["As", -1.44, -1.44, 1.44], ["As", 1.44, -1.44, -1.44], ["Al", 0.01, -2.87, 2.87], ["Al", -0.01, 2.87, 2.87], ["Al", -0.01, -2.87, -2.87], ["Al", 2.87, -2.87, 0.0], ["Al", -2.87, -2.87, -0.01], ["Al", 0.01, 2.87, -2.88], ["Al", 2.88, 0.0, 2.87], ["Al", -2.87, 2.88, 0.01], ["Al", -2.88, 0.0, -2.88], ["Al", 2.88, 2.87, -0.01], ["Al", -2.88, 0.01, 2.88], ["Al", 2.88, 0.01, -2.89]], "-1": [["As", -1.52, -1.33, 1.5], ["As", 1.52, -1.32, -1.51], ["As", 1.43, 1.54, 1.4], ["As", -1.41, 1.54, -1.42], ["Al", -0.01, -2.74, 2.87], ["Al", 0.03, -2.73, -2.88], ["Al", -2.88, -2.75, 0.02], ["Al", 2.89, -2.74, -0.04], ["Al", 2.87, 0.15, 2.84], ["Al", -2.85, 0.15, -2.86], ["Al", -2.9, 0.11, 2.9], ["Al", 0.03, 2.97, 2.84], ["Al", -2.85, 2.98, -0.02], ["Al", 2.91, 0.11, -2.92], ["Al", -0.01, 2.97, -2.86], ["Al", 2.87, 2.98, 0.0]]}}}, "notes": {"on all the methods": ["Charges from +2 to −4 were calculated, in a supercell of 48 atoms whose images lie 10.0 Å apart. There, at one mean-value k-point, away from Γ, VASP relaxed 55 defect structures with PBEsol, and then, with r²SCAN, the best at each charge that the defect held. A relaxation stops, often at its first step in the second functional, once it is predicted to gain under 4 meV more in the first or 8 meV in the second (16 after its first step), and that gain is counted. One that runs out of steps may have up to 50 meV left. The size correction (after Kumagai and Oba) uses a static permittivity of 11.2. Of the structures in PBEsol, 20 began from random distortions, at charges of +2, +1, 0, −1 and −2. Where PBEsol left other forms near the best there, the lowest few were relaxed in r²SCAN too. That stage found no clearly lower state that is counted.", "With r²SCAN, VASP also ran the states that are stable or nearly so in a larger supercell, of 96 atoms whose images lie 14.2 Å apart, but at a charge of +1, a carrier that was held in the first cell didn't stay localised there by our test, which can be too strict. So they all keep the first cell's energies, of which that state's is less sure than usual.", "Only the nearest neighbours are listed, so longer bonds may be left out.", "Every value leaves out spin–orbit coupling, which in r²SCAN narrows the host's gap by 0.10 eV (5%).", "The host was relaxed with its symmetry kept. On a coarser k-mesh that both codes took, VASP's gap with the supercell's PAW files differs from our DFT code's in HSE06 by +0.001 eV (+0.0%), and in DD-RSH-CAM by +0.015 eV (+0.7%).", "DD-RSH-CAM's share of exact exchange comes from the electronic permittivity in r²SCAN, and wasn't made self-consistent. Fitted to the screening in the random-phase approximation on r²SCAN's bands, its inverse range is 1.19 Å⁻¹.", "The search can still miss a lower structure. In 91 settled defects of a random sample, twelve further random starting structures at each charge that they held lowered the least energy at some Fermi level by over 0.1 eV in 11, in r²SCAN's first supercell. The median of those falls was 0.4 eV (17% of the gap), and the largest 1.9 eV. Counting unstable charges too, 27 of 424 states fell by over 0.1 eV. This record's values include no such further random structures.", "To scale any error here, 0.1 eV is 4.6% of this crystal's gap in HSE06. The tests and other runs of ours that the methods' notes cite mostly used earlier builds of the programs."], "on r²SCAN": ["Aligned by the mean electrostatic potential, HSE06's valence-band top lies 0.21 eV below r²SCAN's, and its conduction-band bottom 0.07 eV above r²SCAN's, whose gap is 1.87 eV with the supercell's settings. Unless it is said below, a deep level stays put while those edges move, so its depth changes by that edge's shift.", "At a charge of +1, with one unpaired electron and 81% of the atoms' spin on one V, it has 4 As at 2.45 Å, where In had 4 As at 2.61 Å. At a charge of 0, with two unpaired electrons and 89% of the atoms' spin on one V, it has 4 As at 2.49 Å, where In had 4 As at 2.61 Å. At a charge of −1, with three unpaired electrons and 91% of the atoms' spin on one V, it has 4 As at 2.52 Å, where In had 4 As at 2.61 Å.", "These energies put the crystal 11 meV per atom above its competing phases of other formulas, which is within the functional's error, so it is taken as level with them, which narrows the chemical potentials' range or fixes them.", "At a charge of −1 the defect can capture a hole from the valence-band top, which frees 1.70 eV. The atoms then move, by 1.9 amu^½ Å in mass-weighted distance, and give 0.16 eV to phonons, so the emission peaks at 1.54 eV. Of that relaxation, 0.04 eV is the correction for the cell's size, mostly for the ions' polarisation beyond it. The motion and its forces are only those within the cell. By the forces that set off that motion, the phonons' mean energy is 28 meV, and so the Huang–Rhys factor is 5.5. That makes the band 0.16 eV wide at half its height in the cold, and 0.22 eV at 300 K. The two states' parabolas cross 3.8 eV up, which is the classical barrier to capture without light. Any error in HSE06's gap passes into these energies. Stiff modes rule the phonons' mean energy, so the Huang–Rhys factor is a lower bound. This isn't the light of a transition within V's own d or f shells, which wasn't calculated. In our tests of an earlier version of this method in GaN, emission peaks were 0.15 to 0.9 eV too low, or 4 to 26% of its gap.", "Where V has a partly filled d or f shell, its levels are less sure, since r²SCAN misplaces such a shell.", "With the Fermi level at the valence-band top, the formation energy is 8.59 eV at a charge of −3. By these runs that charge is never stable, and in a larger cell the defect may not keep it.", "No formation energy is given at a charge of −4, where the spin that lay lowest in PBEsol had some of its charge in a band, so that the one that was kept may be an excited state.", "At a charge of +2, where it isn't stable, the last carriers may be the band's own, which only so small a cell holds near the defect. The level (+1/0) lies inside r²SCAN's own valence band, and would leave the gap if it moved with that edge to HSE06's. The level (+1/0) lies so near the valence-band top that the charge +1 may not be stable.", "The chemical potentials rest on energies at 0 K in r²SCAN, by our DFT code, of the elements, the host and any competing phases, each relaxed within its symmetry and searched for lower magnetic states in small cells. Those phases were picked from lists of known and predicted crystals by earlier calculations and learned potentials' estimates, so one may have been missed. Unmeasured cells that seem to be only the host with a little of the guest weren't counted.", "The formation energy depends only on the difference between the two chemical potentials, and other pairs may give the same."], "on HSE06": ["Our DFT code then relaxed the perfect cell and eight of the defect's structures in HSE06, on the same lattice. The perfect cell's atoms moved by up to 0.01 Å, which gained 0.00 eV, and the defect's structures were given the same moves beforehand. The valence-band top and the gap of 2.15 eV are HSE06's by our DFT code for the crystal's own cell, whose atoms were relaxed likewise, but on a k-mesh and with its symmetry kept. That hardly changed the gap.", "At each structure's end our DFT code searched for a lower electronic state, with the net spin free. The atoms were held in that search, so it can miss a state that is lower only once they have moved. For the states that count it found none more than 0.03 eV lower.", "As the Fermi level rises through the gap, the defect's charge goes from 0 to −1. (0/−1) lies 1.51 eV above the valence-band top and 0.64 eV below the conduction-band bottom. No positive state was found to be stable in the gap (though the crossing (+1/0) lies only 0.33 eV inside the valence band).", "Counting from the valence-band top, the study from r²SCAN's energies, in the same gap, has (+1/0) at 0.02 eV; (0/−1) at 1.70 eV.", "At a charge of 0, with two unpaired electrons and 94% of the atoms' spin on one V, it has 4 As at 2.49 Å, where In had 4 As at 2.60 Å. At a charge of −1, with three unpaired electrons and 88% of the atoms' spin on one V, it has 4 As at 2.54 Å, where In had 4 As at 2.60 Å.", "In HSE06 some of the charge is in a band at a charge of −3 and −4, so those are left out.", "The defect's own relaxation in HSE06 gained 0.01 eV at +2, 0.01 eV at +1, 0.01 eV at 0, 0.01 eV at −1 and 0.02 eV at −2.", "At a charge of −1 the defect can capture a hole from the valence-band top, which frees 1.51 eV. The atoms then move, by 2.0 amu^½ Å in mass-weighted distance, and give 0.19 eV to phonons, so the emission peaks at 1.32 eV. Of that relaxation, 0.04 eV is the correction for the cell's size, mostly for the ions' polarisation beyond it. The motion and its forces are only those within the cell. By the forces that set off that motion, the phonons' mean energy is 31 meV, and so the Huang–Rhys factor is 6.0. That makes the band 0.18 eV wide at half its height in the cold, and 0.24 eV at 300 K. The two states' parabolas cross 2.4 eV up, which is the classical barrier to capture without light. Any error in HSE06's gap passes into these energies. Stiff modes rule the phonons' mean energy, so the Huang–Rhys factor is a lower bound. This isn't the light of a transition within V's own d or f shells, which wasn't calculated. This hybrid's light, as it's calculated here, wasn't checked against measurement.", "Where V has a partly filled d or f shell, its levels are less sure, since its starting structures and spins come from semilocal functionals, and a hybrid too can misplace such a shell."], "on DD-RSH-CAM": ["Our DFT code then relaxed the perfect cell and eight of the defect's structures in DD-RSH-CAM, on the same lattice. The perfect cell's atoms hardly moved. The valence-band top and the gap of 2.26 eV are DD-RSH-CAM's by our DFT code for the crystal's own cell, whose atoms were relaxed likewise, but on a k-mesh and with its symmetry kept. That hardly changed the gap. DD-RSH-CAM's share of exact exchange falls from 100% at short range to 11% at long range, which is the inverse of the crystal's electronic permittivity, and is half way between at 0.4 Å.", "At each structure's end our DFT code searched for a lower electronic state, with the net spin free. The atoms were held in that search, so it can miss a state that is lower only once they have moved. At a charge of +2 the state that counts is that search's, with opposed moments and no net spin, and lies 0.31 eV below the state with no net spin from which the search began, which is part of its gain on relaxing.", "As the Fermi level rises through the gap, the defect's charge goes from 0 to −1. (0/−1) lies 1.37 eV above the valence-band top and 0.89 eV below the conduction-band bottom. No positive state was found to be stable in the gap.", "Counting from the valence-band top, the study from r²SCAN's energies, in HSE06's gap of 2.2 eV, has (+1/0) at 0.02 eV; (0/−1) at 1.70 eV. That puts (+1/0) 2.13 eV and (0/−1) 0.45 eV below HSE06's conduction-band bottom.", "At a charge of 0, with two unpaired electrons and 95% of the atoms' spin on one V, it has 4 As at 2.50 Å, where In had 4 As at 2.61 Å. At a charge of −1, with three unpaired electrons and 91% of the atoms' spin on one V, it has 4 As at 2.56 Å, where In had 4 As at 2.61 Å.", "In DD-RSH-CAM some of the charge is in a band at a charge of −2, −3 and −4, so those are left out.", "The defect's own relaxation in DD-RSH-CAM gained 0.32 eV at +2, 0.03 eV at +1, 0.01 eV at 0 and 0.03 eV at −1.", "At a charge of −1 the defect can capture a hole from the valence-band top, which frees 1.37 eV. The atoms then move, by 2.2 amu^½ Å in mass-weighted distance, and give 0.22 eV to phonons, so the emission peaks at 1.15 eV. Of that relaxation, 0.04 eV is the correction for the cell's size, mostly for the ions' polarisation beyond it. The motion and its forces are only those within the cell. By the forces that set off that motion, the phonons' mean energy is 30 meV, and so the Huang–Rhys factor is 7.5. That makes the band 0.19 eV wide at half its height in the cold, and 0.27 eV at 300 K. The two states' parabolas cross 1.5 eV up, which is the classical barrier to capture without light. Any error in DD-RSH-CAM's gap passes into these energies. Stiff modes rule the phonons' mean energy, so the Huang–Rhys factor is a lower bound. This isn't the light of a transition within V's own d or f shells, which wasn't calculated. This hybrid's light, as it's calculated here, wasn't checked against measurement.", "Where V has a partly filled d or f shell, its levels are less sure, since its starting structures and spins come from semilocal functionals, and a hybrid too can misplace such a shell."]}, "run_times": ["HSE06 single point, with a search for lower states, in our DFT code, 2 runs (48 atoms): 190 to 779 s each on 8 vCPUs (AMD EPYC, Intel Xeon).", "HSE06 relaxation, with a search for lower states, in our DFT code, 9 runs (48 atoms): 118 to 1,976 s each on 8 vCPUs (AMD EPYC, Intel Xeon).", "HSE06 band edges of the host in our DFT code, 2 runs (8 atoms): 23 to 24 s each on 16 vCPUs (Intel Xeon).", "HSE06 relaxation of the host's own cell in our DFT code (8 atoms): 13 s on 8 vCPUs (AMD EPYC).", "DD-RSH-CAM single point, with a search for lower states, in our DFT code, 2 runs (48 atoms): 425 to 762 s each on 8 vCPUs (Intel Xeon).", "DD-RSH-CAM relaxation, with a search for lower states, in our DFT code, 9 runs (48 atoms): 200 to 2,239 s each on 8 vCPUs (AMD EPYC, Intel Xeon).", "DD-RSH-CAM band edges of the host in our DFT code, 2 runs (8 atoms): 14 to 15 s each on 16 vCPUs (AMD EPYC).", "DD-RSH-CAM relaxation of the host's own cell in our DFT code (8 atoms): 19 s on 8 vCPUs (AMD EPYC).", "HSE06 single point of a reference in our DFT code, 2 runs (1 atoms): 14 to 24 s each on 8 vCPUs (AMD EPYC).", "r²SCAN single point, with a search for lower states, in our DFT code, 4 runs (48 atoms): 37 to 135 s each on 8 vCPUs (AMD EPYC, Intel Xeon).", "r²SCAN single point of a reference in our DFT code, 2 runs (1 atoms): 3 s each on 8 vCPUs (AMD EPYC)."]}